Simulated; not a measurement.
{"formula": "Cr2FeC", "space_group": "Pnma", "property": "plasma frequency and Fermi velocity", "method": {"name": "r²SCAN", "program": "The DFT code and BoltzTraP2 26.3.1", "known_error": "In our tests on 28 metals, its plasma frequencies missed the measured ones by 13% in the median and were mostly too high, most of all in the magnets Fe and FeSn, at 1.7 and 2.6 times the measured."}, "notes": ["BoltzTraP2 interpolated the bands from 923 irreducible k-points. The sums over the Fermi surface are at 300 K, without spin–orbit coupling. The plasma frequency is Drude's, unscreened. All electrons are taken to have one mean free path λ, which isn't calculated. Correlations that make electrons heavier are left out.", "These are the figures of the magnetic order that is given, and can change much with that order.", "The remaining notes are on the crystal's structure and ground state.", "r²SCAN puts the magnetic metals Cr, Fe and Co too low in energy beside many of their compounds, so one that has been made can seem unstable, most of all where that element is among its competing phases.", "r²SCAN can give a metal moments that are too large, or that the real one lacks, and can choose the wrong order."], "caution": "The crystal's structure or ground state is in some doubt; see the notes after the results.", "values": {"plasma_frequency_eV": 2.08, "rms_fermi_velocity_1e5_m_per_s": 1.72, "resistivity_times_mean_free_path_1e-16_ohm_m2": 20.8, "lowest_plasma_frequency_eV": 1.74, "highest_plasma_frequency_eV": 2.26, "resistivity_times_mean_free_path_along_best_axis_1e-16_ohm_m2": 18.2, "resistivity_times_mean_free_path_along_worst_axis_1e-16_ohm_m2": 28.7, "spin_polarisation_of_current_percent": -5}, "structure": {"cell": {"a": 5.205, "b": 6.686, "c": 4.64}, "sites": [["Cr", "8d", 0.1851, 0.0655, 0.1669], ["Fe", "4c", 0.0387, 0.25, 0.6711], ["C", "4c", 0.372, 0.25, 0.4619]], "relaxed_in": "r²SCAN", "starting_structure": "a calculated one, made by putting other elements into a structure from the Materials Project or the Crystallography Open Database and relaxing it with the learned potential PET-OMat"}, "ground_state": {"method": "r²SCAN", "program": "dft", "energy_above_hull_meV_per_atom": 131, "magnetic_order": "ferrimagnetic"}, "notes_on_the_results": {"notes": ["The plasma frequency is 2.26 eV along a, 2.22 along c and 1.74 along b, with a root mean square of 2.08.", "The resistivity times λ is 18.2 × 10⁻¹⁶ Ω m² along c, 18.3 along a and 28.7 along b, with a harmonic mean of 20.8.", "The mean plasma frequency is 1.44 eV for the majority spin and 1.51 eV for the minority spin, which add in squares. In these sums the two spins have 0.29 and 0.28 states per eV and atom, with root-mean-square velocities of 1.66 and 1.78 × 10⁵ m/s. With one relaxation time, the current's spin polarisation is 5%, in favour of the minority spin.", "The remaining notes are on the crystal's structure and ground state.", "In its magnetic order, a distortion strains the crystal by up to 0.9% and shifts atoms by up to 0.06 Å, which is averaged out in the structure that is given."]}, "run_times": {"this_property": ["r²SCAN single point with band energies, 6 runs (16 atoms, 560 k-points, spin-polarised): from 39 s (bands at 126 k-points) to 70 s (bands at 320 k-points) on 16 vCPUs (AMD EPYC), summing to 5.8 min.", "BoltzTraP2, band interpolation and Boltzmann transport, 3 runs (16 atoms): from 5 s (16 bands, 126 irreducible k-points) to 12 s (17 bands, 923 irreducible k-points) on 4 vCPUs (AMD EPYC), summing to 24 s.", "Together these used 94 vCPU-minutes."]}}